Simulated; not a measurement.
{"formula": "Hg2(H4TeO6)(H6TeO6)·2H2O", "space_group": "P-1", "property": "surface energy and band edges", "of": {"face": "(0 1 0)", "terminations": ["H (out of HO), with O (out of HO) at 0.66 Å, O at 1.52 Å, O at 1.78 Å, Hg at 1.97 Å, H at 2.09 Å, Te at 2.33 Å, H at 2.56 Å, Hg at 2.68 Å, O at 2.87 Å, O at 3.14 Å, O at 3.89 Å, HO at 4.01 Å, H at 4.11 Å, H at 4.51 Å, HO at 4.68 Å and O at 5.21 Å beneath it as cut", "O, with H (out of HO) at 0.14 Å, H at 0.22 Å, H at 0.62 Å, O (out of HO) at 0.82 Å and O at 1.32 Å beneath it as cut"]}, "method": {"name": "r²SCAN+rVV10 on a slab", "program": "dft"}, "notes": ["The cut isn't flat, but goes round some atoms.", "The slab's two sides differ, so its energy and stress are their means, and any pair of numbers is in the order of the terminations.", "The slab is bare and stoichiometric. A learned potential (PET-OMat) chose its cut and starting positions, from which r²SCAN+rVV10 relaxed it, with its middle held.", "The values leave out spin–orbit coupling.", "The remaining notes are on the crystal's structure and ground state.", "The gap in r²SCAN+rVV10 is typically 20 to 30% too narrow, by our tests."], "caution": "Some of these results are doubtful; see the notes after them.", "values": {"mean_surface_energy_J_per_m2": null, "ionisation_energy_eV": null, "electron_affinity_eV": null}, "structure": {"cell": {"a": 6.001, "b": 6.562, "c": 8.736, "alpha": 91.34, "beta": 106.55, "gamma": 95.31}, "sites": [["Hg", "2i", 0.321, 0.0544, 0.4014], ["H", "2i", 0.0783, 0.2606, 0.718], ["H", "2i", 0.1271, 0.7266, 0.7438], ["H", "2i", 0.1916, 0.3565, 1.014], ["H", "2i", 0.283, 0.4984, 0.3356], ["H", "2i", 0.3809, 0.6656, 0.1348], ["H", "2i", 0.4356, 1.0357, 0.0885], ["H", "2i", 0.4683, 0.5151, 0.7938], ["Te", "1a", 0, 0, 0], ["Te", "1g", 0, 0.5, 0.5], ["O", "2i", 0.026, 0.24, 0.6004], ["O", "2i", 0.038, 0.1241, 0.2017], ["O", "2i", 0.1103, 0.2556, 0.9248], ["O", "2i", 0.2133, 0.6352, 0.6926], ["O", "2i", 0.2672, 0.442, 0.4368], ["O", "2i", 0.3217, 0.9162, 0.0695], ["O", "2i", 0.3721, 0.5237, 0.1662]], "relaxed_in": "r²SCAN+rVV10", "starting_structure": "a calculated one from the Materials Project", "slab": {"atoms": 96, "thickness_A": 19.6, "surface_cell": {"a": 6.0, "b": 8.74, "gamma": 73.4}}}, "ground_state": {"method": "r²SCAN+rVV10", "program": "dft", "energy_above_hull_meV_per_atom": 19, "magnetic_order": "none"}, "notes_on_the_results": {"notes": ["More than 3.5 Å below the face, neighbouring atoms move 0.8 Å against each other as the slab relaxes, so it may no longer be a piece of this crystal. So its figures are unreliable, and none is given as a value.", "The cut breaks only long contacts and hydrogen bonds, 4.0 Hg–O (2.62 to 2.70 Å), 2.0 H–O (1.61 Å) and 6.0 H···O (1.74 to 1.79 Å) per nm², for the two new faces together."], "on_the_method": {"known_error": "None applies, since it gives no value."}}, "run_times": {"this_property": ["The learned potential PET-OMat, first guess at the structure, which DFT may not use (32 atoms): 17 s on 4 vCPUs (AMD EPYC).", "The learned potential PET-OMat, screening and relaxations of candidate slabs, 3 runs (at most 128 atoms): from 11 min (1 face) to 24 min (13 faces) on 16 vCPUs, summing to 45 min.", "r²SCAN+rVV10 relaxation in a fixed cell, 8 runs (cell with vacuum): from 39 s (96 atoms, 6 k-points, 6 steps) to 80 s (160 atoms, 4 k-points, 11 steps) on 16 vCPUs (AMD EPYC), summing to 8.0 min.", "r²SCAN+rVV10 single point, 17 runs: from 7 s (32 atoms, 48 k-points) to 52 s (160 atoms, 9 k-points, cell with vacuum) on 16 vCPUs (AMD EPYC), summing to 7.6 min.", "r²SCAN+rVV10 single point with band energies, 6 runs: from 6 s (32 atoms, 18 k-points, bands at 1 k-point) to 1.9 min (160 atoms, 9 k-points, bands at 17 k-points, cell with vacuum) on 16 vCPUs (AMD EPYC), summing to 5.8 min.", "HSE06 single point with band energies (32 atoms, 18 k-points, bands at 2 k-points): 17 s on 16 vCPUs (AMD EPYC).", "HSE06 single point, 3 runs (4 k-points, cell with vacuum): from 44 s (64 atoms) to 84 s (96 atoms) on 16 vCPUs (AMD EPYC), summing to 2.9 min.", "Together these used 19 vCPU-hours.", "These runs were for 4 cuts of its faces together."]}}